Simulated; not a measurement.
{"formula": "TlCuZrSe3", "space_group": "Cmcm", "property": "elastic stiffness", "method": {"name": "r²SCAN, from the stresses under strains of about 1% with the atoms relaxed, at 0 K", "program": "dft", "known_error": "In our tests of r²SCAN on semiconductors and insulators without moments, the bulk modulus was typically 6% from the measured one (167 crystals), and the shear modulus 4%, mostly too high (57)."}, "notes": ["The constants are the independent ones, in Voigt's notation, with x along a and y in the plane of a and b.", "The first three moduli are a polycrystal's, as Hill's means of Reuss's and Voigt's bounds, and they give the sound speeds and the Debye temperature. The hydrostatic bulk modulus is a single crystal's, in the limit of zero pressure. The minimum conductivity is Cahill's estimate of what vibrations alone would carry in the same solid fully disordered, at high temperature, and isn't the crystal's.", "An elastically stable crystal can still have unstable vibrations.", "The values leave out spin–orbit coupling.", "The remaining notes are on the crystal's structure and ground state.", "r²SCAN puts Cu's and Ag's filled d levels too high, so such a compound's gap is typically 0.6 to 1.1 eV too narrow, and can close."], "caution": "Some of these results are doubtful; see the notes after them.", "values": {"bulk_modulus_GPa": 40.5, "shear_modulus_GPa": 22.8, "young_modulus_GPa": 57.6, "poisson_ratio": 0.26, "elastically_stable": true, "elastic_constants_GPa": {"C11": 100, "C12": 21.7, "C13": 16.9, "C22": 48.7, "C23": 20.4, "C33": 122, "C44": 9.1, "C55": 29.2, "C66": 22.4}, "density_g_per_cm3": 6.84, "hydrostatic_bulk_modulus_GPa": 37.8, "bulk_modulus_bounds_GPa": [37.8, 43.3], "shear_modulus_bounds_GPa": [19.3, 26.3], "universal_anisotropy_index": 2.0, "bulk_over_shear_modulus": 1.78, "young_moduli_along_x_y_z_GPa": [90.3, 41.7, 113], "linear_compressibilities_along_x_y_z_per_TPa": [5.7, 16.0, 4.72], "longitudinal_sound_speed_km_per_s": 3.22, "transverse_sound_speed_km_per_s": 1.83, "mean_sound_speed_km_per_s": 2.03, "debye_temperature_K": 209, "minimum_lattice_thermal_conductivity_W_per_m_K": 0.46}, "structure": {"cell": {"a": 3.872, "b": 14.686, "c": 10.185}, "sites": [["Tl", "4c", 0, 0.2509, 0.25], ["Cu", "4c", 0, 0.5356, 0.25], ["Zr", "4a", 0, 0, 0], ["Se", "4c", 0, 0.9341, 0.25], ["Se", "8f", 0, 0.3749, 0.552]], "relaxed_in": "r²SCAN", "starting_structure": "a calculated one from the Materials Project"}, "ground_state": {"method": "r²SCAN", "program": "dft", "energy_above_hull_meV_per_atom": 0, "magnetic_order": "none"}, "notes_on_the_results": {"notes": ["The crystal is so anisotropic that its polycrystal's shear modulus, and what follows from that, is only a rough guide."]}, "run_times": {"this_property": ["r²SCAN relaxation in a fixed cell for the elastic constants, 7 runs (12 atoms, 180 k-points): from 10 s (1 step) to 34 s (5 steps) on 16 vCPUs (AMD EPYC), summing to 3.1 min."]}}